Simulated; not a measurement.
{"formula": "Zr4N5", "space_group": "C2/m", "property": "electric field gradients and quadrupole couplings", "method": {"name": "r²SCAN", "program": "dft", "known_error": "In our tests on 74 crystals, 83 quadrupole couplings of various elements lay typically 10% from the measured ones, and within 25% four times in five, though small ones can be far off."}, "notes": ["The gradients are for atoms at rest. Vzz is the tensor's principal value of largest size. A coupling is the size of eQVzz/h, for the isotope's tabulated quadrupole moment Q (Stone, IAEA, INDC(NDS)-0833, 2021). A site's number counts its element's sites in the structure's order."], "caution": "Some of these results are doubtful; see the notes after them.", "values": {"sites": {"Zr1": {"Vzz_1e21_V_per_m2": 10.4, "asymmetry": 0.14, "isotope": "91Zr", "quadrupole_coupling_size_MHz": 44.2, "highest_NQR_line_MHz": 13.2}, "Zr2": {"Vzz_1e21_V_per_m2": -4.86, "asymmetry": 0.34, "isotope": "91Zr", "quadrupole_coupling_size_MHz": 20.7, "highest_NQR_line_MHz": 6.07}, "N1": {"Vzz_1e21_V_per_m2": 1.01, "asymmetry": 0.5, "Vzz_axis": "towards a neighbouring Zr", "isotope": "14N", "quadrupole_coupling_size_MHz": 0.501, "highest_NQR_line_MHz": 0.439}, "N2": {"Vzz_1e21_V_per_m2": -0.76, "asymmetry": 0.23, "Vzz_axis": "at 49° to its shortest bond (to Zr)", "isotope": "14N", "quadrupole_coupling_size_MHz": 0.378, "highest_NQR_line_MHz": 0.305}, "N3": {"Vzz_1e21_V_per_m2": -1.13, "asymmetry": 0.19, "Vzz_axis": "towards a neighbouring Zr", "isotope": "14N", "quadrupole_coupling_size_MHz": 0.558, "highest_NQR_line_MHz": 0.445}}}, "structure": {"cell": {"a": 10.78, "b": 3.224, "c": 8.121, "beta": 122.56}, "sites": [["Zr", "4i", 0.2327, 0, 0.3178], ["Zr", "4i", 0.4151, 0, 0.1161], ["N", "2a", 0, 0, 0], ["N", "4i", 0.1975, 0, 0.8112], ["N", "4i", 0.3757, 0, 0.6233]], "relaxed_in": "r²SCAN", "starting_structure": "a calculated one from the Open Quantum Materials Database"}, "ground_state": {"method": "r²SCAN", "program": "dft", "energy_above_hull_meV_per_atom": 0, "magnetic_order": "none"}, "notes_on_the_results": {"notes": ["By Löwdin's projections, N1's p orbital along the axis of Vzz holds 1.42 electrons, and the two across it 1.44 each on average; N2's p orbital along the axis of Vzz holds 1.45 electrons, and the two across it 1.43 each on average; N3's p orbital along the axis of Vzz holds 1.41 electrons, and the two across it 1.41 each on average. These counts move charge from anions to cations, so they compare only between sites with like neighbours, and to about 0.03 electron. In our tests an imbalance of under 0.2 electron followed the gradient poorly.", "At Zr1 and Zr2, a coarser mesh of k-points may change the gradient by up to a quarter, or by 0.04 × 10²¹ V/m² where it is small."]}, "run_times": {"this_property": ["r²SCAN single point with electric field gradients, 2 runs (9 atoms): 12 s (1,600 k-points) and 22 s (3,600 k-points) on 16 vCPUs (AMD EPYC).", "r²SCAN single point (9 atoms, 800 k-points): 8 s on 16 vCPUs (AMD EPYC).", "Together these used 11 vCPU-minutes."]}}